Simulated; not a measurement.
{"formula": "YRh4Ga2", "space_group": "Pnma", "property": "electric field gradients and quadrupole couplings", "method": {"name": "r²SCAN", "program": "dft", "known_error": "In our tests on 74 crystals, 83 quadrupole couplings of various elements lay typically 10% from the measured ones, and within 25% four times in five, though small ones can be far off."}, "notes": ["The gradients are for atoms at rest. Vzz is the tensor's principal value of largest size. A coupling is the size of eQVzz/h, for the isotope's tabulated quadrupole moment Q (Stone, IAEA, INDC(NDS)-0833, 2021). A site's number counts its element's sites in the structure's order."], "caution": "Some of these results are doubtful; see the notes after them.", "structure": {"cell": {"a": 11.247, "b": 4.219, "c": 9.184}, "sites": [["Y", "4c", 0.1736, 0.25, 0.1458], ["Rh", "4c", 0.0011, 0.25, 0.879], ["Rh", "4c", 0.1579, 0.25, 0.4989], ["Rh", "4c", 0.2259, 0.25, 0.7989], ["Rh", "4c", 0.4387, 0.25, 0.1663], ["Ga", "4c", 0.3657, 0.25, 0.4117], ["Ga", "4c", 0.4383, 0.25, 0.8874]], "relaxed_in": "r²SCAN", "starting_structure": "a guess, made by putting other elements into another crystal's structure, and relaxing or resizing it with learned potentials"}, "values": {"sites": {"Y": {"Vzz_1e21_V_per_m2": 2.68, "asymmetry": 0.1}, "Rh1": {"Vzz_1e21_V_per_m2": 3.1, "asymmetry": 0.65}, "Rh2": {"Vzz_1e21_V_per_m2": -0.98, "asymmetry": 0.75}, "Rh3": {"Vzz_1e21_V_per_m2": -3.52, "asymmetry": 0.45}, "Rh4": {"Vzz_1e21_V_per_m2": 1.79, "asymmetry": 0.21}, "Ga1": {"Vzz_1e21_V_per_m2": 3.21, "asymmetry": 0.59, "Vzz_axis": "along b", "isotope": "69Ga", "quadrupole_coupling_size_MHz": 13.3, "highest_NQR_line_MHz": 7.01}, "Ga2": {"Vzz_1e21_V_per_m2": -1.63, "asymmetry": 0.63, "Vzz_axis": "at 50° to its shortest bond (to Rh)", "isotope": "69Ga", "quadrupole_coupling_size_MHz": 6.76, "highest_NQR_line_MHz": 3.59}}}, "ground_state": {"method": "r²SCAN", "program": "dft", "energy_above_hull_meV_per_atom": 0, "magnetic_order": "none"}, "notes_on_the_results": {"notes": ["By Löwdin's projections, Ga1's p orbital along the axis of Vzz holds 0.73 electrons, and the two across it 0.78 each on average; Ga2's p orbital along the axis of Vzz holds 0.79 electrons, and the two across it 0.74 each on average. These counts move charge from anions to cations, so they compare only between sites with like neighbours, and to about 0.03 electron. In our tests an imbalance of under 0.2 electron followed the gradient poorly.", "At Y, Rh1, Rh2, Rh3 and Rh4, a coarser mesh of k-points may change the gradient by up to a quarter, or by 0.04 × 10²¹ V/m² where it is small."]}, "run_times": {"this_property": ["r²SCAN single point with electric field gradients, 2 runs (28 atoms): 43 s (126 k-points) and 69 s (240 k-points) on 16 vCPUs (Intel Xeon).", "r²SCAN single point (28 atoms, 216 k-points): 74 s on 16 vCPUs (Intel Xeon).", "Together these used 50 vCPU-minutes."]}}